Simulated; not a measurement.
{"formula": "Hf3Ru4Sn", "space_group": "Pmmm", "property": "optical response and colour of a metal", "method": {"name": "r²SCAN", "program": "dft", "known_error": "In our tests on 21 metals, its reflectance near 633 nm missed the measured one by 4 percentage points in the median, but by 19 to 28 in copper, TiN and AuAl₂, and in an earlier test by 38 in VN."}, "notes": ["The spectrum is that of independent particles, without local fields or spin–orbit coupling. The free electrons' damping isn't calculated, but taken as 0.1 eV. The transitions between bands are smeared by 0.1 eV, and their lifetimes, which would smooth peaks and dips, are left out.", "A reflectance is a flat surface's at normal incidence, and the colour is that of its mirror reflection in daylight. They and ε are means over polarisations. The film is free-standing and has that mean ε, and the sunlight is AM1.5G. The sphere is far smaller than the wavelength, and a value for a range is a mean over photon energy.", "The lowest plasmon is taken as the first energy at which ε₁ rises through zero with an ε₂ under 2, or under 5 if that zero is sharp. The strongest peak of energy loss can lie far higher. Over 8 eV ε₁ often grazes zero, so the plasmon can be many eV wide, and another zero could have counted. Its energy hasn't been tested against measurement."], "structure": {"cell": {"a": 3.25, "b": 4.521, "c": 9.098}, "sites": [["Hf", "1a", 0, 0, 0], ["Hf", "2r", 0, 0.5, 0.254], ["Ru", "1f", 0.5, 0.5, 0], ["Ru", "1h", 0.5, 0.5, 0.5], ["Ru", "2s", 0.5, 0, 0.2485], ["Sn", "1c", 0, 0, 0.5]], "relaxed_in": "r²SCAN", "starting_structure": "a calculated one from the Alexandria database"}, "values": {"unscreened_plasma_energy_of_free_electrons_eV": 1.59, "least_unscreened_plasma_energy_over_polarisations_eV": 1.27, "polarisation_of_plasmon_and_onset": "along a", "lowest_plasmon_eV": 16.27, "interband_onset_eV": null, "reflectance_percent": {"450 nm": 47, "550 nm": 48, "633 nm": 49, "650 nm": 49}, "permittivity_at_633_nm": {"ε1": 12, "ε2": 20}, "interband_ε2": {"0.5 eV": 31, "0.75 eV": 27, "1 eV": 22, "1.25 eV": 24, "1.5 eV": 26, "2 eV": 19, "3 eV": 18, "5 eV": 14}, "colour_CIELAB": {"L*": 75, "a*": 0, "b*": 1, "C*": 1}, "sunlight_absorbed_by_an_opaque_piece_percent": 49, "daylight_through_a_10_nm_film_percent": 22, "width_of_hyperbolic_range_eV": 0.0, "absorption_of_a_small_sphere_in_water_um2_per_um3": {"400 to 700 nm": 8.8, "700 to 1350 nm": 3.5}, "mean_interband_ε2_from_800_to_2500_nm": 25}, "ground_state": {"method": "r²SCAN", "program": "dft", "energy_above_hull_meV_per_atom": 37, "magnetic_order": "none"}, "notes_on_the_results": {"notes": ["The free electrons' plasma energy is 1.59 eV (2.1 along a, 1.3 along b and 1.3 along c). The plasmon is given for light polarised along a, where the crystal conducts best. That polarisation's ε₁ first rises through zero at 0.30 eV, but with an ε₂ of 71 that is too damped to count as a plasmon. The lowest zero that is sharp, or has little loss, is the plasmon at 16.27 eV.", "Up to 8 eV, the mean ε₂ of the transitions between bands has local peaks of 27 at 1.4 eV and 21 at 3.8 eV. For light polarised along a, the ε₂ of the transitions between bands is already over 1 at 0.3 eV, the lowest energy that is looked at, so no onset is given. A clear window, in which it stays under 1 just above the plasmon, is looked for only where the plasmon lies under 5 eV.", "At 633 nm, depending on the polarisation, it reflects 46% along a, 50% along b and 50% along c, a contrast of 4 points.", "The absorption of a small sphere of it in water has no strong, clear peak between 0.5 and 5 eV, but rises to 37 μm² per μm³ by 5 eV. The sphere's plasmon needs ε₁ near −3.5 and a small ε₂.", "From 4.41 eV to 4.66 eV, ε₁ is negative for one polarisation and positive for another, and that is the widest of several such stretches. But to count as hyperbolic it has to be larger in size than ε₂ in both, and no such range is 0.05 eV wide. Within that stretch it comes nearest at 4.49 eV, where ε is 1.0 + 17i along a, −1.6 + 20i along b and 1.3 + 17i along c."]}, "run_times": {"this_property": ["r²SCAN single point with independent-particle optics (8 atoms, 440 k-points, 220-point k-mesh for the optics, 155 bands, k·p interpolation between the k-points): 2.0 min on 4 vCPUs (AMD EPYC)."]}}